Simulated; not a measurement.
{"formula": "HoAl3(BO3)4", "space_group": "R32", "property": "Pockels effect", "method": {"name": "r²SCAN perturbation theory for χ⁽²⁾, the Raman tensors, the Born charges and the vibrations at Γ, in a clamped cell at 0 K and at low optical frequency", "program": "Our DFT code, with our own scripts for combining those by Veithen, Gonze and Ghosez's formula", "known_error": "In our tests on ten bulk crystals with gaps over 1.5 eV in r²SCAN, a main entry was typically 16% from the measured one and 0.6 to 1.3 times it, but three or four times off against films of AlN and GaN, and other entries were rougher."}, "notes": ["r is in Voigt's notation, with x along a and z along c. Symmetry gives the entries that aren't listed, and all change sign in the inverted crystal.", "Each largest value is over all polarisations of the light and directions of the field. The field's sense, which isn't given, is the one that makes r positive, and its parts' signs follow that.", "A field E changes the refractive index n by −n³rE/2.", "The tests that give the known error had no compound of Ho.", "The remaining notes are on the crystal's structure and ground state.", "Ho is calculated as trivalent, with its 4f electrons held in the core, so their moment and levels are left out. Its PAW file is pslibrary's, regenerated with an added f projector that was set by agreement with VASP.", "The gap in r²SCAN is usually too narrow, but the 4f levels that are left out, above all Pr's and Tb's, can really lie inside a wide gap, and make the real one narrower still."], "values": {"largest_r_pm_per_V": 1.38, "largest_n3r_pm_per_V": 7.76, "largest_n3r_over_the_permittivity_along_the_field_pm_per_V": 0.8, "of_the_largest_r": {"light_polarised": "at θ = 85° from z and φ = 30° from x", "field": "along b", "electrons_part_pm_per_V": 0.7, "ions_part_pm_per_V": 0.68, "clamped_permittivity_along_the_field": 9.68, "vibrations_that_give_most": [{"frequency_cm-1": 104, "part_pm_per_V": 0.24, "kinetic_energy": "56% on Ho, 29% on O and 10% on Al"}, {"frequency_cm-1": 496, "part_pm_per_V": 0.09, "kinetic_energy": "52% on Al and 45% on O"}]}, "r_pm_per_V": {"r11": -1.37, "r41": -0.12}, "electrons_parts_pm_per_V": {"r11": -0.71, "r41": 0.0}, "ions_parts_pm_per_V": {"r11": -0.66, "r41": -0.12}, "refractive_indices_for_light_polarised": {"across c": 1.778, "along c": 1.705}}, "structure": {"cell": {"a": 9.276, "c": 7.208}, "sites": [["Ho", "3a", 0, 0, 0], ["Al", "9d", 0.5556, 0, 0], ["B", "3b", 0, 0, 0.5], ["B", "9e", 0.4433, 0, 0.5], ["O", "9e", 0.5916, 0, 0.5], ["O", "9e", 0.8512, 0, 0.5], ["O", "18f", 0.033, 0.2164, 0.1872]], "relaxed_in": "r²SCAN", "starting_structure": "a measured one from the Crystallography Open Database"}, "ground_state": {"method": "r²SCAN", "program": "our DFT code", "energy_above_hull_meV_per_atom": 0, "magnetic_order_without_4f_moments": "none"}, "notes_on_the_results": {"notes": ["The electrons' response keeps r²SCAN's own gap, which is about 6.4 eV on its k-mesh, though a mesh can miss the band edges. The cell is clamped, as above its acoustic resonances, so the part that a piezoelectric strain adds is left out.", "The product n³r is largest for about the same light and field as r.", "The ratio of n³r to the clamped permittivity along the field is largest for about the same light and field as r."]}, "run_times": {"this_property": ["Our DFT code, r²SCAN DFPT Raman tensors and χ⁽²⁾ with their ground state (20 atoms, 3×3×3 k-mesh, 4×4×4 k-mesh for the field's response in a reduced basis): 10 min on 16 vCPUs (Intel Xeon).", "Our DFT code, r²SCAN DFPT Γ-point phonons, permittivity and Born charges with their ground state (20 atoms, 4×4×4 k-mesh): 4.5 min on 16 vCPUs (AMD EPYC).", "Together these used 3.9 vCPU-hours."]}}